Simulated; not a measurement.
{"formula": "Ba2Mg12Si7", "space_group": "P-3", "property": "spin–orbit splittings at the band edges", "method": {"name": "r²SCAN with spin–orbit coupling", "program": "dft", "known_error": "In our tests on 11 semiconductors with no atom heavier than tellurium, r²SCAN's split-off energies were typically 5% under the measured ones (in Carrier and Wei, arXiv:cond-mat/0403409), while its gaps are usually too narrow, and its spin splittings have had only one test against measurement (Sakano et al., arXiv:1205.3005)."}, "notes": ["The bands, and so the gap, were made self-consistent with spin–orbit coupling, with no atom moved.", "The crystal has an inversion, which with time reversal keeps every level twofold, so no band's spins are split."], "caution": "The crystal's structure or ground state is in some doubt; see the notes after the results.", "values": {"r²SCAN_gap_without_the_coupling_eV": 0.35, "r²SCAN_gap_with_the_coupling_eV": 0.34, "valence_top_at": "Γ", "conduction_bottom_at": "L", "valence_spin_splitting_meV": 0, "valence_spin_splitting_coefficient_α_eV_Å": 0, "conduction_spin_splitting_meV": 0, "conduction_spin_splitting_coefficient_α_eV_Å": 0}, "structure": {"cell": {"a": 11.033, "c": 4.412}, "sites": [["Ba", "2d", "1/3", "2/3", 0.2426], ["Mg", "6g", 0.0509, 0.4291, 0.7481], ["Mg", "6g", 0.1111, 0.2542, 0.2402], ["Si", "1a", 0, 0, 0], ["Si", "6g", 0.1123, 0.7038, 0.7446]], "relaxed_in": "r²SCAN", "starting_structure": "a calculated one from the Alexandria database"}, "ground_state": {"method": "r²SCAN", "program": "dft", "energy_above_hull_meV_per_atom": 15, "magnetic_order": "none"}, "notes_on_the_results": {"notes": ["Without the coupling, neither edge is a threefold level that lies clear of the other bands, so no split-off energy is given.", "The remaining notes are on the crystal's structure and ground state.", "Another structure of this formula, one built by analogy with a form of Ba₂Mg₁₂Pt₇, in space group P-6, lies 10 meV per atom below the crystal.", "In r²SCAN, a gap as narrow as this crystal's is often half the real one, or less."]}, "run_times": {"this_property": ["r²SCAN+SOC single point with band energies (21 atoms, 36 k-points, with a search for the band edges over many further k-points): 32 s on 16 vCPUs (AMD EPYC)."]}}